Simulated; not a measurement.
{"formula": "Sc2AsTe", "space_group": "R-3m", "property": "relaxed structure and formation energy", "method": {"name": "r²SCAN", "program": "dft", "known_error": "On compounds other than oxides and halides in our tests, it missed measured formation enthalpies by 0.06 eV per atom and volumes by 1.6% on average. Its competing phases and elements may have used any of our builds. Put on one zero, their energies agreed within 0.13 meV per atom in nine of ten, but about one magnetic run in fifty ended in another state."}, "notes": ["A learned potential took the relaxation's first steps, and DFT finished it. No distortion of lower symmetry was looked for, except any that an order of spins or orbitals brings, so the crystal may be unstable against one.", "The values with spin–orbit coupling rest on a further run, with no atom moved. All the others leave it out.", "The hull is built from a list of measured and predicted phases of these elements, in the same method. Most of those were relaxed by a learned potential and then loosely by DFT, which in a few left the potential's cell as it was.", "In our tests the cohesive energies of 22 transition metals missed by 0.4 eV per atom on average, and a compound carries its elements' errors in proportion.", "The states at the Fermi level are averaged over about 0.1 eV.", "The formation energy is relative to hcp Sc (ferromagnetic in r²SCAN, unlike the real metal; the moments lower that metal by about 40 meV per Sc atom), black As (not its usual form) and trigonal Te."], "caution": "Some of these results are doubtful; see the notes after them.", "values": {"formation_energy_eV_per_atom": -1.509, "energy_above_hull_meV_per_atom": 38, "cohesive_energy_eV_per_atom": 4.81, "band_gap_eV": 0.0, "states_at_fermi_level_per_eV_per_atom": 0.47, "unenhanced_sommerfeld_coefficient_mJ_per_K2_per_mol_of_atoms": 1.11, "density_g_per_cm3": 5.29, "volume_Å3_per_atom": 22.93, "magnetic_order": "none", "formation_energy_with_spin_orbit_eV_per_atom": -1.505, "band_gap_with_spin_orbit_eV": 0.0, "states_at_fermi_level_with_spin_orbit_per_eV_per_atom": 0.47, "dimensions_of_bonding": 3, "is_polar": false, "nearest_neighbours_Å": {"Sc–As": 2.71, "Sc–Te": 2.99}, "neighbours": {"Sc": "3 As at 2.71 Å, 3 Te at 2.99 Å and 3 Sc at 3.67 Å [ScAs₃Te₃ octahedron, angles 83 to 95°]", "As": "6 Sc at 2.71 Å", "Te": "6 Sc at 2.99 Å"}, "lowest_mixture_of_other_formulas": [{"formula": "Sc3As2Te", "space_group": "P6_3/mmc", "share_of_atoms": 0.75, "formation_energy_eV_per_atom": -1.576, "structure_is_by_analogy": true}, {"formula": "ScTe", "space_group": "P6_3/mmc", "share_of_atoms": 0.25, "formation_energy_eV_per_atom": -1.342, "structure_is_from": "the Materials Project"}], "energy_above_that_mixture_meV_per_atom": 8}, "structure": {"cell": {"a": 3.982, "c": 20.041}, "sites": [["Sc", "6c", 0, 0, 0.2621], ["As", "3a", 0, 0, 0], ["Te", "3b", 0, 0, 0.5]], "relaxed_in": "r²SCAN", "before_relaxation": {"source": "a calculated one from the Alexandria database", "space_group": "R-3m", "cell": {"a": 3.994, "c": 20.02}, "sites": [["Sc", "6c", 0, 0, 0.2618], ["As", "3a", 0, 0, 0], ["Te", "3b", 0, 0, 0.5]]}}, "notes_on_the_results": {"notes": ["Through its 3 As and 3 Te, Sc shares edges with 12 Sc, and corners with 6 Sc (Sc–As/Te–Sc 180°).", "The crystal lies 38 meV per atom above another structure of this formula, one built by analogy with a form of Sc₂AsSe, in space group P6_3/mmc. That structure has a formation energy of −1.547 eV per atom and 22.9 Å³ per atom, and is listed with 8 atoms in its primitive cell. On its own mesh of k-points, that structure's gap is zero in r²SCAN.", "The relaxed crystal is itself among the listed phases, one from Alexandria.", "No lower state came from starting with parallel spins."]}, "run_times": {"relaxation_and_ground_state": ["The learned potential PET-MAD, first guess at the structure, which DFT may not use (4 atoms): 16 s on 4 vCPUs (AMD EPYC).", "r²SCAN single point, 4 runs (4 atoms): from 3 s (392 k-points, light settings) to 8 s (392 k-points, spin-polarised, light settings) on 4 vCPUs, summing to 21 s.", "r²SCAN relaxation, 2 runs (4 atoms): 16 s (500 k-points, 4 steps) and 31 s (2,704 k-points, 5 steps) on 4 vCPUs.", "r²SCAN single point with band energies (4 atoms, 500 k-points, bands at 266 k-points): 3 s on one H100 GPU.", "r²SCAN single point with density of states (4 atoms, 1,728 k-points): 24 s on 4 vCPUs (AMD EPYC 7R43).", "r²SCAN+SOC single point with density of states (4 atoms, 1,728 k-points): 66 s on 4 vCPUs (Intel Xeon Platinum 8175M).", "Together these used 12 vCPU-minutes and 3 s of an H100."]}}